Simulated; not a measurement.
{"formula": "NiSi3P2", "space_group": "P1", "property": "relaxed structure and formation energy", "method": {"name": "r²SCAN", "program": "dft", "known_error": "On compounds other than oxides and halides in our tests, it missed measured formation enthalpies by 0.06 eV per atom and volumes by 1.6% on average. Its competing phases and elements may have used any of our builds. Put on one zero, their energies agreed within 0.13 meV per atom in nine of ten, but about one magnetic run in fifty ended in another state."}, "notes": ["A learned potential took the relaxation's first steps, and DFT finished it. No distortion of lower symmetry was looked for, except any that an order of spins or orbitals brings, so the crystal may be unstable against one.", "The hull is built from a list of measured and predicted phases of these elements, in the same method. Most of those were relaxed by a learned potential and then loosely by DFT, which in a few left the potential's cell as it was.", "In our tests the cohesive energies of 22 transition metals missed by 0.4 eV per atom on average, and a compound carries its elements' errors in proportion.", "The states at the Fermi level are averaged over about 0.1 eV.", "A label such as Ni1 counts that element's sites, in the structure's order.", "The formation energy is relative to ferromagnetic fcc Ni, diamond Si and black P (measured enthalpies usually start from red P or else from white P, which lies higher).", "Our list of phases has no other structure of this formula, so none was compared."], "structure": {"cell": {"a": 4.709, "b": 5.372, "c": 7.864, "alpha": 92.11, "beta": 92.93, "gamma": 108.51}, "sites": [["Ni", "1a", 0, 0, 0], ["Ni", "1a", 0.1491, 0.2833, 0.4415], ["Si", "1a", 0.1958, 0.7326, 0.8462], ["Si", "1a", 0.3063, 0.0297, 0.2472], ["Si", "1a", 0.4903, 0.2982, 0.669], ["Si", "1a", 0.7238, 0.6192, 0.1101], ["Si", "1a", 0.8249, 0.2358, 0.1997], ["Si", "1a", 0.8297, 0.8963, 0.5126], ["P", "1a", 0.3292, 0.3876, 0.9261], ["P", "1a", 0.4324, 0.6653, 0.3302], ["P", "1a", 0.6549, 0.9761, 0.7687], ["P", "1a", 0.9509, 0.5442, 0.5979]], "relaxed_in": "r²SCAN", "before_relaxation": {"source": "a calculated one from the Alexandria database", "space_group": "P1", "cell": {"a": 4.722, "b": 5.397, "c": 7.907, "alpha": 92.07, "beta": 92.92, "gamma": 108.48}, "sites": [["Ni", "1a", 0, 0, 0], ["Ni", "1a", 0.1491, 0.2816, 0.4423], ["Si", "1a", 0.1956, 0.7314, 0.8466], ["Si", "1a", 0.306, 0.0273, 0.2478], ["Si", "1a", 0.4898, 0.2965, 0.67], ["Si", "1a", 0.7245, 0.6194, 0.1115], ["Si", "1a", 0.8247, 0.2352, 0.2004], ["Si", "1a", 0.8284, 0.8933, 0.5123], ["P", "1a", 0.3302, 0.3868, 0.9275], ["P", "1a", 0.4304, 0.6626, 0.3303], ["P", "1a", 0.6562, 0.974, 0.7692], ["P", "1a", 0.9514, 0.5421, 0.5985]]}}, "values": {"formation_energy_eV_per_atom": -0.237, "energy_above_hull_meV_per_atom": 53, "cohesive_energy_eV_per_atom": 4.47, "band_gap_eV": 0.0, "states_at_fermi_level_per_eV_per_atom": 0.03, "unenhanced_sommerfeld_coefficient_mJ_per_K2_per_mol_of_atoms": 0.08, "density_g_per_cm3": 3.62, "volume_Å3_per_atom": 15.68, "magnetic_order": "none", "dimensions_of_bonding": 3, "is_polar": true, "nearest_neighbours_Å": {"Si–P": 2.24, "Ni–Si": 2.25}, "neighbours": {"Ni1 and Ni2": "4 Si at 2.25 to 2.33 Å and 2 P at 2.27 to 2.35 Å", "Si1 and Si3": "3 P at 2.24 to 2.28 Å and 1 Ni at 2.28 to 2.32 Å [SiP₃, with angles of 93 to 119°]", "Si2": "2 Ni at 2.31 and 2.33 Å, 1 P at 2.32 Å and 1 Si at 2.39 Å [2 more P at 3.21 to 3.31 Å]", "Si4": "1 Ni at 2.28 Å, 2 P at 2.28 and 2.32 Å and 1 Si at 2.38 Å [1 more P at 3.42 Å]", "Si5": "2 Ni at 2.32 and 2.33 Å and 2 Si at 2.38 and 2.39 Å", "Si6": "1 Ni at 2.25 Å and 3 P (1 at 2.26, 1 at 2.28 and 1 at 2.29 Å) [SiP₃, with angles of 94, 96 and 109°]", "P1, P3 and P4": "3 Si at 2.24 to 2.29 Å and 1 Ni at 2.27 to 2.35 Å", "P2": "3 Si (1 at 2.28 and 2 at 2.32 Å) and 1 Ni at 2.30 Å"}, "shortest_distances_of_other_pairs_Å": {"Ni–Ni": 3.68}, "lowest_mixture_of_other_formulas": [{"formula": "NiSi3P4", "space_group": "I-42m", "share_of_atoms": 0.444, "formation_energy_eV_per_atom": -0.297, "structure_is_from": "the Materials Project"}, {"formula": "NiSi2", "space_group": "Fm-3m", "share_of_atoms": 0.333, "formation_energy_eV_per_atom": -0.351, "structure_is_from": "the Materials Project"}, {"formula": "SiP", "space_group": "Cmc2_1", "share_of_atoms": 0.222, "formation_energy_eV_per_atom": -0.182, "structure_is_from": "the Materials Project"}], "energy_above_that_mixture_meV_per_atom": 53}, "notes_on_the_results": {"notes": ["Through their 3 P, Si1, Si3 and Si6 each share corners with 6 Si (Si–P–Si 93 to 122°). Through its 1 P, Si2 shares corners with 2 Si (Si–P–Si 96 to 100°). Through its 2 P, Si4 shares corners with 4 Si (Si–P–Si 95 to 111°). That count leaves out Ni.", "The relaxed crystal is itself among the listed phases, one built by analogy with a form of PtSi₃P₂.", "No lower state came from starting with parallel spins.", "It has no gap, as the valence and conduction bands overlap, by at least 0.28 eV."]}, "run_times": {"relaxation_and_ground_state": ["The learned potential PET-OMat, first guess at the structure, which DFT may not use (12 atoms): 12 s on 4 vCPUs (AMD EPYC).", "r²SCAN single point (12 atoms, 60 k-points, spin-polarised): 34 s on 4 vCPUs (AMD EPYC).", "r²SCAN single point, 4 runs (12 atoms): from 11 s (192 k-points, light settings) to 23 s (486 k-points) on 16 vCPUs (AMD EPYC), summing to 68 s.", "r²SCAN relaxation (12 atoms, 224 k-points, 5 steps): 21 s on 16 vCPUs (AMD EPYC).", "r²SCAN single point with band energies, 3 runs (12 atoms, 252 k-points): from 17 s (bands at 22 k-points) to 31 s (bands at 580 k-points) on 16 vCPUs (AMD EPYC), summing to 68 s.", "Together these used 45 vCPU-minutes."]}}